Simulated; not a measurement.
{"fragment": "Ru(Me-amd)(CO)2", "formula": "RuC6H9N2O2", "abbreviations": {"Me-amd": "N,N'-dimethylacetamidinate, C4H9N2"}, "face": "RuAl(100)", "about": "Part of a network of reactions for the thermal atomic layer deposition of RuAl on itself. The slab was cut from the crystal at rev-vdW-DF2's lattice (a = 2.993 Å), and is 8.8 Å thick, with its lowest 57% of atoms held and Al outermost. In rev-vdW-DF2 it had the lowest surface energy of 8 endings of 5 low-index faces that aren't polar, each in its smallest cell, at chemical potentials midway between those of the film's equilibria with its two neighbouring solids. In rev-vdW-DF2's tests of this slab with Cl, CO and an adatom, a finer k-mesh than the energies' moved an energy of adsorption by up to 0.02 eV (0.9%), a wider cell (where the site was the same) by 0.02 eV (0.9%), and more held layers by 0.02 eV (1.2%), where the percentages are of those energies' mean size.", "method": "Plane-wave PAW DFT. rev-vdW-DF2 made the structures and vibrations, from starts that learned potentials proposed, and r²SCAN+rVV10, optB88-vdW and RPBE are single points on those structures. optB88-vdW is close kin to rev-vdW-DF2, so their agreement shows little, and RPBE has no dispersion, so it binds large fragments too weakly. A star marks what is adsorbed. Each fragment is alone in its cell on a clean face, where a film that grows is crowded and rough. Energies are electronic, with no zero-point energy unless they say so. The slab is Al72Ru54, with its lowest 72 atoms held, in a cell of 1.61 nm² by 27.5 Å, with a dipole correction. Its k-mesh is 2×2 shifted for structures and 3×3 for energies, which are extrapolated from a Gaussian smearing of 0.2 eV. Each energy had a search for lower electronic states. rev-vdW-DF2's also tested for a magnet, and the other methods have spin only where it found one. Free molecules and solids were relaxed in rev-vdW-DF2 too, in cells and meshes of their own, and each method has one cutoff for them and the slab. Atoms count as bonded within 1.22 times the sum of their covalent radii plus 0.1 Å, and hollows of different stacking aren't told apart. Wavenumbers are with the slab held still, so by the reduced mass the stretch of a bond to one of its atoms is too low, by up to about half where that atom is much the lighter.", "search": "The learned potential PET-MAD relaxed 112 starts, which were made by docking it at random sites. It then tried 96 changes to the lowest. Another learned potential relaxed 144 more starts. DFT relaxed 5 of the proposed structures.", "known_errors": ["Against 9 binding energies of H, O and small molecules on Ru, Rh and Ir, derived from measurements, the mean absolute error was 0.33 eV (29% of the mean size) in rev-vdW-DF2, 0.49 (43%) in r²SCAN+rVV10, 0.33 (29%) in optB88-vdW and 0.29 (25%) in RPBE. In rev-vdW-DF2, all of them were too strong. RPBE's error is mostly that of NH₃ and two alkanes, which it binds too weakly or not at all. In rev-vdW-DF2, 7 differences between them of over 0.2 eV (0.61 on average) were 25% off, and 100% had the right sign. So rev-vdW-DF2 missed our pass mark (0.2 eV and 25%, with differences under 50% off and 85% right in sign). Trends between faces are barely tested. No measured case had a halogen, a precursor or a large ligand, or was on Mo or a compound.", "In all 26 whole reactions that were checked against tabulated enthalpies (of metal halides, carbonyls and RuO₄), all four methods put the way from the gaseous precursor to the film too far uphill, by a mean 1.6 to 1.9 eV a molecule (47% to 57% of the mean size). Their spread doesn't show this error, and how it's shared among the steps is unknown.", "A random 75 early fragments were searched again, about three times as hard and from another seed. In rev-vdW-DF2 that found a state over 0.1 eV lower (3% of a mean formation energy) in 6 of them, by at most 0.8 eV. The larger ones among them had had about 50 to 65 starts on PET-MAD, where later ones have 112."], "first_starts_that_became_something_else_on_PET-MAD": {"Ru(CO)2* + Me-amd*": 2}, "formation_energy_eV": {"reaction": "Ru(solid) + 6 CH4(g) + 2 NH3(g) + 2 H2O(g) → Ru(Me-amd)(CO)2* + 12.5 H2(g)", "rev-vdW-DF2": 5.22, "r²SCAN+rVV10": 6.21, "optB88-vdW": 4.85, "RPBE": 7.91, "range": "3.06 eV, 51% of their mean size (1.36 eV without RPBE)", "signs": "agree"}, "in_rev-vdW-DF2": {"bonded": "Ru to 4 Al and 1 Ru; N to 1 Al (×2); C to 4 Al and 1 Ru; O to 2 Al", "bonds_to_the_slab_Å": {"Ru1–Al(s)": [2.45, 2.45, 3.12, 3.12], "Ru1–Ru(s)": [3.06], "N6–Al(s)": [2.01], "N12–Al(s)": [2.01], "C17–Ru(s)": [2.12], "C17–Al(s)": [2.17, 2.17, 2.48, 2.48], "O18–Al(s)": [2.07, 2.07]}, "own_bonds_Å": {"Ru1–N6": 2.39, "C2–N6": 1.47, "Ru1–C7": 2.4, "N6–C7": 1.36, "C7–C8": 1.51, "Ru1–N12": 2.39, "C7–N12": 1.36, "N12–C13": 1.47, "Ru1–C17": 2.0, "C17–O18": 1.4, "Ru1–C19": 1.87, "C19–O20": 1.17}, "bader_charge_e": -3.14, "bader_charges_e": {"Ru1": -0.13, "C2": 0.31, "N6": -1.29, "C7": 0.85, "C8": 0.02, "N12": -1.29, "C13": 0.31, "C17": -0.47, "O18": -1.33, "C19": 0.84, "O20": -1.14}, "work_function_eV": {"clean": 3.39, "with_it": 3.33}, "d_band_centre_of_the_bonded_atoms_when_clean_eV": -1.23, "largest_move_of_a_slab_atom_Å": 0.18, "poses_and_their_eV_above_it_on_the_structures_mesh": [["Ru to 4 Al and 1 Ru; N to 1 Al (×2); C to 4 Al and 1 Ru; O to 2 Al", 0.0], ["Ru to 4 Al and 1 Ru; N to 1 Al (×2); C to 3 Al and 1 Ru; O to 1 Al", 0.01], ["Ru to 4 Al; N to 1 Al (×2)", 0.03]], "structure_Å": "Ru1 0.00 0.00 1.73; C2 -3.09 0.30 2.94; H3 -2.56 0.65 3.84; H4 -3.32 1.18 2.32; H5 -4.05 -0.17 3.23; N6 -2.27 -0.61 2.13; C7 -1.51 -1.51 2.81; C8 -1.75 -1.76 4.28; H9 -2.79 -1.52 4.55; H10 -1.09 -1.15 4.92; H11 -1.57 -2.81 4.53; N12 -0.61 -2.27 2.13; C13 0.29 -3.10 2.94; H14 1.18 -3.33 2.33; H15 -0.18 -4.05 3.23; H16 0.64 -2.57 3.84; C17 1.27 1.27 0.84; O18 2.16 2.16 1.47; C19 0.60 0.60 3.40; O20 1.01 1.01 4.41; Ru(s) -0.56 -0.56 -1.23; Al(s) -2.62 -0.58 0.15; Al(s) -0.71 1.64 0.05; Al(s) 1.64 -0.71 0.05; Al(s) -0.58 -2.62 0.15; Ru(s) 1.49 1.49 -1.25; Al(s) 1.62 3.60 0.10; Al(s) 3.60 1.62 0.10"}, "doubts": ["Some of these results are doubtful; see the notes after them."], "notes_on_the_results": {"doubts": ["In DFT 2 of its 5 starts didn't stay whole, and the lowest of those became Ru(CO)2* + Me-amd*, so this minimum may be a high and short-lived one, whose energy is no guide to how strongly the face binds it."]}, "run_times": ["a search for a fragment's poses with the learned potential PET-MAD (146 atoms): 1,004 s on 16 vCPUs (AMD EPYC).", "relaxations with a learned potential, and not DFT (146 atoms): 36 s on one shared H100.", "rev-vdW-DF2 relaxation of a slab, 6 runs (126 to 146 atoms): 84 to 2,606 s each on 16 vCPUs (AMD EPYC, Intel Xeon).", "rev-vdW-DF2 single point on a slab, with a search for lower electronic states, 4 runs (126 to 146 atoms): 52 to 1,108 s each on 16 vCPUs (AMD EPYC, Intel Xeon).", "r²SCAN+rVV10 single point on a slab, with a search for lower electronic states, 2 runs (126 to 146 atoms): 286 to 325 s each on 16 vCPUs (AMD EPYC).", "optB88-vdW single point on a slab, with a search for lower electronic states, 2 runs (126 to 146 atoms): 82 to 91 s each on 16 vCPUs (AMD EPYC).", "RPBE single point on a slab, with a search for lower electronic states, 2 runs (126 to 146 atoms): 56 to 63 s each on 16 vCPUs (AMD EPYC).", "rev-vdW-DF2 force constants of an adsorbate by finite differences in the DFT code, 4 runs (146 atoms): 655 to 848 s each on 16 vCPUs (AMD EPYC)."]}